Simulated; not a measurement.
{"formula": "Rb3Ta2NCl10", "space_group": "I4/mmm", "property": "spin–orbit splittings at the band edges", "method": {"name": "r²SCAN with spin–orbit coupling", "program": "dft", "known_error": "In our tests on 11 semiconductors with no atom heavier than tellurium, r²SCAN's split-off energies were typically 5% under the measured ones (in Carrier and Wei, arXiv:cond-mat/0403409), while its gaps are usually too narrow, and its spin splittings have had only one test against measurement (Sakano et al., arXiv:1205.3005)."}, "notes": ["The bands, and so the gap, were made self-consistent with spin–orbit coupling, with no atom moved.", "The crystal has an inversion, which with time reversal keeps every level twofold, so no band's spins are split.", "Coordinates of k are in the reciprocal axes of the conventional cell.", "The remaining notes are on the crystal's structure and ground state.", "The gap of a halide in r²SCAN+rVV10 is typically 25 to 35% too narrow, by our tests."], "structure": {"cell": {"a": 7.03, "c": 18.163}, "sites": [["Rb", "2a", 0, 0, 0], ["Rb", "4d", 0, 0.5, 0.25], ["Ta", "4e", 0, 0, 0.3979], ["N", "2b", 0, 0, 0.5], ["Cl", "4e", 0, 0, 0.2563], ["Cl", "16m", 0.2393, 0.2393, 0.3869]], "relaxed_in": "r²SCAN+rVV10", "starting_structure": "a calculated one, made by putting other elements into a structure from the Materials Project or the Crystallography Open Database and relaxing it with the learned potential PET-OMat"}, "values": {"r²SCAN_gap_without_the_coupling_eV": 3.04, "r²SCAN_gap_with_the_coupling_eV": 2.95, "valence_top_at": "zone-boundary point k = (0, 0, 1)", "conduction_bottom_at": "zone-boundary point k = (0, 0, 1)", "valence_spin_splitting_meV": 0, "valence_spin_splitting_coefficient_α_eV_Å": 0, "conduction_spin_splitting_meV": 0, "conduction_spin_splitting_coefficient_α_eV_Å": 0}, "ground_state": {"method": "r²SCAN+rVV10", "program": "dft", "energy_above_hull_meV_per_atom": 0, "magnetic_order": "none"}, "notes_on_the_results": {"notes": ["Without the coupling, neither edge is a threefold level that lies clear of the other bands, so no split-off energy is given."]}, "run_times": {"this_property": ["r²SCAN single point, 2 runs (16 atoms): 17 s (32 k-points) and 24 s (100 k-points) on 4 vCPUs (Intel Xeon).", "r²SCAN single point with band energies (16 atoms, 32 k-points, bands at 39 k-points): 10 s on 16 vCPUs (Intel Xeon).", "r²SCAN single point with band energies, 2 runs (16 atoms, 32 k-points): 20 s (bands at 17 k-points) and 24 s (bands at 15 k-points) on 4 vCPUs (Intel Xeon).", "r²SCAN+SOC single point with band energies (16 atoms, 32 k-points, with a search for the band edges over many further k-points): 23 s on 16 vCPUs (Intel Xeon).", "Together these used 14 vCPU-minutes."]}}